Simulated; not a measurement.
{"formula": "Cr2Pt5Al", "space_group": "Pbam", "property": "plasma frequency and Fermi velocity", "method": {"name": "r²SCAN", "program": "The DFT code and BoltzTraP2 26.3.1", "known_error": "In our tests on 28 metals, its plasma frequencies missed the measured ones by 13% in the median and were mostly too high, most of all in the magnets Fe and FeSn, at 1.7 and 2.6 times the measured."}, "notes": ["BoltzTraP2 interpolated the bands from 396 irreducible k-points. The sums over the Fermi surface are at 300 K, without spin–orbit coupling. The plasma frequency is Drude's, unscreened. All electrons are taken to have one mean free path λ, which isn't calculated. Correlations that make electrons heavier are left out.", "These are the figures of the magnetic order that is given, and can change much with that order.", "The remaining notes are on the crystal's structure and ground state.", "r²SCAN puts the magnetic metals Cr, Fe and Co too low in energy beside many of their compounds, so one that has been made can seem unstable, most of all where that element is among its competing phases.", "r²SCAN can give a metal moments that are too large, or that the real one lacks, and can choose the wrong order."], "values": {"plasma_frequency_eV": 2.82, "rms_fermi_velocity_1e5_m_per_s": 2.65, "resistivity_times_mean_free_path_1e-16_ohm_m2": 20.2, "lowest_plasma_frequency_eV": 2.62, "highest_plasma_frequency_eV": 2.99, "resistivity_times_mean_free_path_along_best_axis_1e-16_ohm_m2": 18.5, "resistivity_times_mean_free_path_along_worst_axis_1e-16_ohm_m2": 22.5, "spin_polarisation_of_current_percent": 20}, "structure": {"cell": {"a": 5.447, "b": 10.826, "c": 3.984}, "sites": [["Cr", "4g", 0.2067, 0.1351, 0], ["Pt", "2b", 0, 0, 0.5], ["Pt", "4g", 0.2102, 0.3886, 0], ["Pt", "4h", 0.0443, 0.7416, 0.5], ["Al", "2d", 0, 0.5, 0.5]], "relaxed_in": "r²SCAN", "starting_structure": "a calculated one from the Alexandria database"}, "ground_state": {"method": "r²SCAN", "program": "dft", "energy_above_hull_meV_per_atom": 25, "magnetic_order": "ferromagnetic"}, "notes_on_the_results": {"notes": ["The plasma frequency is 2.99 eV along a, 2.84 along b and 2.62 along c, with a root mean square of 2.82.", "The resistivity times λ is 18.5 × 10⁻¹⁶ Ω m² along a, 19.9 along b and 22.5 along c, with a harmonic mean of 20.2.", "The mean plasma frequency is 2.19 eV for the majority spin and 1.78 eV for the minority spin, which add in squares. In these sums the two spins have 0.59 and 0.05 states per eV and atom, with root-mean-square velocities of 2.14 and 6.15 × 10⁵ m/s. With one relaxation time, the current's spin polarisation is 20%, in favour of the majority spin."]}, "run_times": {"this_property": ["r²SCAN single point with band energies, 8 runs (16 atoms, 378 k-points, spin-polarised): from 41 s (bands at 160 k-points) to 93 s (bands at 198 k-points) on 16 vCPUs (Intel Xeon), summing to 8.7 min.", "BoltzTraP2, band interpolation and Boltzmann transport, 3 runs (16 atoms, 21 bands): from 5 s (64 irreducible k-points) to 6 s (396 irreducible k-points) on 4 vCPUs (AMD EPYC), summing to 16 s.", "Together these used 2.3 vCPU-hours."]}}